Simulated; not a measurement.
{"formula": "TiW3N4", "space_group": "Pm-3m", "property": "vacancy", "of": {"defect": "W vacancy", "charge": 0}, "method": {"name": "r²SCAN supercell, relaxed in a fixed cell", "program": "dft", "known_error": "In 25 pure metals the vacancy's energy was 0.3 eV from the measured one on average and up to 1.1 eV off; no alloy or metallic compound was checked, and of magnetic compounds only two oxides, whose O vacancies were 0.3 and 0.9 eV too high."}, "notes": ["The values leave out spin–orbit coupling."], "values": {"formation_energy_with_its_atom_put_in_its_element_eV": null, "element_as": null, "change_of_net_moment_muB": null}, "structure": {"cell": {"a": 4.305}, "sites": [["Ti", "1a", 0, 0, 0], ["W", "3c", 0, 0.5, 0.5], ["N", "1b", 0.5, 0.5, 0.5], ["N", "3d", 0.5, 0, 0]], "relaxed_in": "r²SCAN", "starting_structure": "an ordered model of a disordered alloy, made by putting other elements into a structure from the Materials Project or the Crystallography Open Database and relaxing it with the learned potential PET-OMat"}, "ground_state": {"method": "r²SCAN", "program": "dft", "energy_above_hull_meV_per_atom": 534, "magnetic_order": "none"}, "notes_on_the_results": {"notes": ["Its energy isn't settled. The crystal itself has a lower form, into which the defect lets it relax. With the atom put back, the supercell of 72 atoms relaxes to 169 meV per atom under the crystal, or 12.15 eV in all. There W has moved furthest, by 0.36 Å, and to within 0.1 Å the space group is P-1. The electrons or holes that it frees crowd the bands of so small a supercell, which can make its energy far too high. In a supercell of 72 atoms that repeats every 9.6 Å, the calculation gave −2.41 eV for the vacancy, against bcc W (space group Im-3m). The vacancy is set against the supercell relaxed without it, which lies 12.15 eV under the undistorted crystal. A lone vacancy's energy in this crystal may be very different, so nothing here counts as a value. A learned potential (PET-OMat) finds the crystal itself ready to distort, as DFT does, so DFT started from the undistorted crystal. Other minima weren't looked for, and one may be lower."]}, "run_times": {"this_property": ["The learned potential PET-OMat, relaxations of a supercell with a vacancy (71 atoms, 1 defect position): 49 s on 16 vCPUs (AMD EPYC).", "r²SCAN relaxation in a fixed cell, 2 runs (3×3×3 k-mesh): 82 s (72 atoms, 12 steps) and 94 s (71 atoms, 13 steps) on 16 vCPUs (AMD EPYC).", "r²SCAN single point, 5 runs: from 24 s (8 atoms, 1,944 k-points) to 2.9 min (72 atoms, 6×6×6 k-mesh) on 16 vCPUs (AMD EPYC), summing to 8.0 min.", "r²SCAN single point (8 atoms, 243 k-points): 15 s on 4 vCPUs (AMD EPYC).", "Together these used 3.1 vCPU-hours.", "Its runs, timed or not, include those on the perfect crystal, but not any shared ones behind its element's energy."]}}